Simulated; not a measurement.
{"material": "amorphous B₅₁Ti₂₅Al₂₄ oxide", "family": "silicate glasses and oxynitrides", "design": {"base": "B", "second": "Al", "second_percent": 24, "third": "Ti", "third_percent": 25, "fourth": null, "fourth_percent": 0, "nitrogen": 0}, "nominal_atomic_percent": {"Al": 9.14, "B": 19.43, "O": 61.9, "Ti": 9.52}, "method": "One cell of this glass, which learned potentials quenched from the melt and DFT then relaxed. One cell's values scatter about the glass's. Springs kept the hot anions from pairing. So fast a quench leaves more disorder than a real glass has, and the composition may really crystallise or unmix. VASP then calculated the cells in r²SCAN+rVV10 at one k-point, without spin. A cell counts as relaxed if no force is over 0.15 eV/Å. A learned potential proposes how the ions follow a strain or a field, and directions in which it slides are pinned. That can leave one cell's modulus a fifth too high. The moduli are Voigt's averages, an upper bound. Neighbours are counted within 1.32 times the cation's usual distance to its three nearest anions, and their means are over the cations. The mean bond length averages each kind of bond's median. The formation energy is from the elements' crystals and molecules, whose runs had their own cutoff and k-meshes, with no correction. The electrons' responses are plain r²SCAN's. The spectrum is of independent electrons on a finer mesh, with the empty bands raised by HSE06's shift. Tauc's line is fitted where α is 30,000 to 200,000 per cm, and no gap is given where it ends well below the cells' lowest transitions. The index is at 633 nm, from ε∞ in a finite field, with that spectrum's dispersion.", "check_against_measurements": {"summary": "Against measurements on dense films and bulk glasses of oxides and oxynitrides, this method's mean error, and its root-mean-square error in a change, were: density 1% low and 5% (45 cases); Young's modulus 18% low and 21% (29 cases); index 1% high and 3% (34 cases); dielectric constant κ 3% low and 37% (76 cases); Tauc gap 13% low and 23% (31 cases, and 1 with no value). Over amorphous materials of all sorts, they were 1% high and 2% for 50 bond lengths, and 1% high and 13% for 53 coordination numbers. No formation energy or thermal conductivity was compared.", "properties": {"density": {"bar": "met", "least_change_taken_as_resolved": "12%"}, "Young's modulus": {"bar": "missed, with an error in a change of 21% (23% among films), against a bar of 11% and 64% for predicting no change", "least_change_taken_as_resolved": "26%"}, "refractive index": {"bar": "missed, with an error in a change of 4.1% among films, against a bar of 3.5% and 19% for predicting no change", "least_change_taken_as_resolved": "7%"}, "dielectric constant κ": {"bar": "missed, with an error in a change of 37% (45% among films), against a bar of 15% and 90% for predicting no change", "least_change_taken_as_resolved": "57%"}, "Tauc gap": {"bar": "missed, with an error in a change of 23%, against a bar of 9% and 39% for predicting no change", "least_change_taken_as_resolved": "26%"}, "mean bond length": {"bar": "missed, with an error in a change of 2.7% among films, against a bar of 2% and 22% for predicting no change", "least_change_taken_as_resolved": "4%"}, "mean coordination number": {"bar": "missed, with an error in a change of 13% (15% among films), against a bar of 10% and 69% for predicting no change", "least_change_taken_as_resolved": "17%"}}}, "atoms_in_the_cell": {"Al": 9, "B": 19, "O": 60, "Ti": 9}, "density_g_per_cm3": 2.856, "youngs_modulus_gpa": 95.319, "mean_coordination": 3.973, "mean_bond_length_angstrom": 1.666, "formation_energy_ev_per_atom": -2.877, "static_dielectric_constant": 8.012, "refractive_index": 1.809, "tauc_gap_ev": 4.327, "bulk_modulus_gpa": 62.047, "shear_modulus_gpa": 38.313, "electronic_dielectric_constant": 3.168, "hse06_gap_between_levels_at_gamma_ev": 4.091, "failures": [], "structure_from_the_learned_potential": {"cubic_cell_side_angstrom": 10.213, "positions_angstrom": {"Al": [[2.781, 9.563, 0.115], [9.577, 9.34, 4.468], [2.624, 9.366, 3.379], [3.11, 2.014, 8.402], [8.685, 7.656, 0.442], [8.886, 7.561, 7.292], [8.244, 0.699, 1.045], [1.508, 3.543, 4.964], [4.261, 2.808, 1.022]], "B": [[0.127, 9.952, 10.031], [2.455, 7.224, 1.798], [3.706, 4.962, 8.049], [3.529, 8.051, 8.271], [5.57, 0.599, 0.232], [6.417, 8.312, 5.98], [6.316, 9.037, 1.633], [7.89, 5.076, 1.653], [5.293, 8.848, 3.994], [1.512, 2.548, 0.695], [9.367, 2.769, 9.61], [8.809, 7.001, 3.135], [1.791, 6.135, 3.89], [3.319, 1.955, 3.561], [0.654, 6.82, 9.078], [6.655, 3.148, 4.971], [1.31, 0.535, 8.028], [3.857, 5.516, 0.31], [7.757, 1.182, 5.649]], "O": [[5.696, 8.57, 2.716], [3.228, 0.726, 3.044], [6.797, 8.212, 0.632], [4.297, 6.027, 3.859], [5.503, 3.771, 4.687], [6.52, 3.925, 8.244], [2.041, 6.799, 5.091], [8.761, 0.435, 5.223], [3.936, 5.356, 6.783], [4.115, 2.843, 2.764], [6.43, 0.19, 9.254], [3.992, 8.66, 4.366], [1.151, 9.279, 4.333], [2.719, 2.374, 4.7], [1.374, 9.99, 6.816], [9.037, 6.095, 4.147], [8.472, 6.501, 1.877], [5.552, 2.03, 0.156], [1.146, 10.067, 0.669], [10.016, 3.184, 4.514], [2.952, 3.809, 8.188], [8.612, 5.801, 6.994], [1.561, 6.91, 2.781], [6.574, 0.207, 1.452], [6.718, 4.937, 2.478], [9.053, 9.493, 0.317], [2.821, 8.544, 1.771], [2.991, 6.295, 0.977], [2.711, 8.11, 9.305], [4.928, 8.153, 8.461], [8.019, 7.253, 8.954], [4.09, 5.638, 9.168], [8.382, 1.992, 10.043], [6.258, 9.178, 4.938], [2.582, 0.375, 8.766], [0.748, 4.424, 6.365], [1.404, 2.028, 7.68], [6.899, 1.835, 4.751], [0.497, 2.816, 9.984], [1.766, 4.813, 3.823], [7.669, 3.928, 5.482], [9.061, 1.196, 2.47], [7.474, 1.448, 6.993], [8.868, 8.343, 3.202], [9.217, 3.689, 8.574], [3.118, 7.898, 6.97], [0.126, 7.182, 0.042], [1.28, 2.627, 1.999], [4.74, 1.855, 7.753], [4.522, 4.553, 1.026], [7.647, 5.068, 0.224], [4.427, 10.116, 0.42], [2.778, 2.434, 0.144], [9.651, 8.174, 5.818], [5.739, 7.152, 5.992], [8.881, 4.081, 1.978], [0.393, 7.538, 7.9], [7.297, 8.581, 7.036], [0.114, 0.168, 8.747], [1.135, 5.522, 8.905]], "Ti": [[1.304, 8.373, 6.197], [6.538, 8.598, 8.873], [6.374, 2.025, 8.313], [9.146, 4.845, 5.437], [0.993, 3.92, 8.09], [3.993, 6.712, 5.572], [5.1, 4.605, 3.134], [9.791, 2.789, 2.747], [7.804, 5.034, 8.676]]}}, "structure_relaxed_by_dft": {"cubic_cell_side_angstrom": 10.225, "positions_angstrom": {"Al": [[2.79, 9.579, 0.127], [9.595, 9.353, 4.472], [2.631, 9.378, 3.395], [3.113, 2.014, 8.418], [8.717, 7.671, 0.441], [8.913, 7.574, 7.301], [8.25, 0.705, 1.037], [1.486, 3.539, 4.981], [4.265, 2.807, 1.025]], "B": [[0.138, 9.969, 10.046], [2.453, 7.237, 1.795], [3.718, 4.959, 8.055], [3.537, 8.05, 8.292], [5.578, 0.598, 0.254], [6.43, 8.324, 5.979], [6.327, 9.039, 1.635], [7.893, 5.097, 1.64], [5.295, 8.862, 4.0], [1.508, 2.549, 0.695], [9.371, 2.772, 9.618], [8.825, 7.01, 3.139], [1.775, 6.139, 3.891], [3.327, 1.968, 3.583], [0.685, 6.832, 9.087], [6.659, 3.157, 4.978], [1.32, 0.526, 8.025], [3.861, 5.529, 0.304], [7.769, 1.175, 5.663]], "O": [[5.701, 8.589, 2.72], [3.239, 0.727, 3.082], [6.81, 8.217, 0.627], [4.264, 6.022, 3.857], [5.515, 3.79, 4.674], [6.534, 3.91, 8.253], [2.044, 6.807, 5.095], [8.776, 0.428, 5.233], [3.959, 5.344, 6.785], [4.107, 2.858, 2.767], [6.434, 0.179, 9.268], [3.994, 8.66, 4.374], [1.15, 9.284, 4.334], [2.726, 2.401, 4.722], [1.401, 9.993, 6.814], [9.056, 6.102, 4.157], [8.501, 6.508, 1.872], [5.567, 2.035, 0.167], [1.156, 10.111, 0.674], [10.004, 3.189, 4.527], [2.957, 3.811, 8.208], [8.637, 5.815, 7.017], [1.555, 6.906, 2.773], [6.586, 0.203, 1.452], [6.71, 4.987, 2.458], [9.075, 9.508, 0.331], [2.806, 8.565, 1.777], [3.019, 6.322, 0.98], [2.712, 8.124, 9.326], [4.935, 8.161, 8.485], [8.062, 7.296, 8.967], [4.089, 5.654, 9.169], [8.384, 1.986, 10.042], [6.265, 9.197, 4.945], [2.589, 0.371, 8.781], [0.733, 4.42, 6.385], [1.412, 2.028, 7.683], [6.907, 1.842, 4.772], [0.493, 2.814, 9.992], [1.716, 4.816, 3.847], [7.672, 3.942, 5.504], [9.062, 1.206, 2.466], [7.479, 1.432, 7.011], [8.872, 8.355, 3.21], [9.227, 3.693, 8.579], [3.126, 7.882, 6.99], [0.149, 7.198, 0.039], [1.261, 2.633, 2.0], [4.746, 1.861, 7.769], [4.516, 4.549, 1.008], [7.67, 5.082, 0.2], [4.423, 10.143, 0.443], [2.781, 2.434, 0.147], [9.668, 8.184, 5.825], [5.748, 7.158, 5.969], [8.862, 4.081, 1.977], [0.414, 7.548, 7.903], [7.308, 8.58, 7.045], [0.121, 0.153, 8.753], [1.16, 5.531, 8.906]], "Ti": [[1.314, 8.366, 6.214], [6.555, 8.608, 8.88], [6.382, 2.012, 8.33], [9.152, 4.851, 5.447], [0.99, 3.916, 8.114], [3.997, 6.702, 5.578], [5.097, 4.623, 3.123], [9.786, 2.802, 2.751], [7.805, 5.038, 8.664]]}}, "run_times": ["melt and quench on the learned potential PET-MAD-S 1.6 (with VASP's single points, to correct its pressure), 6 runs (97 to 100 atoms): 6,352 to 8,248 s each on 4 vCPUs (AMD EPYC).", "r²SCAN+rVV10 relaxation in VASP, 6 runs (97 to 100 atoms): 403 to 1,214 s each on 16 vCPUs (AMD EPYC, Intel Xeon).", "r²SCAN response to a field in VASP, 4 runs (97 to 100 atoms): 625 to 1,627 s each on 16 vCPUs (AMD EPYC, Intel Xeon).", "r²SCAN+rVV10 force constants in VASP, 4 runs (97 to 100 atoms): 426 to 655 s each on 16 vCPUs (AMD EPYC, Intel Xeon).", "r²SCAN+rVV10 elastic constants in VASP, 5 runs (97 to 100 atoms): 808 to 1,189 s each on 16 vCPUs (AMD EPYC).", "HSE06 levels in VASP, 4 runs (97 to 100 atoms): 159 to 177 s each on 16 vCPUs (AMD EPYC).", "r²SCAN optical spectrum in VASP, 4 runs (97 to 100 atoms): 362 to 618 s each on 16 vCPUs (AMD EPYC, Intel Xeon).", "r²SCAN response to a field in VASP (again, by damped steps, as the Born charges had missed their sum rule) (100 atoms): 2,001 s on 16 vCPUs (AMD EPYC).", "r²SCAN+rVV10 elastic constants in VASP, with no result: 1,038 s on 16 vCPUs (AMD EPYC)."]}